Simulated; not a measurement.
{"formula": "La2CuTiSe5", "space_group": "Cmc2_1", "property": "refractive index and optical absorption", "method": {"name": "r²SCAN by independent particles, moved to HSE06's gap, without excitons, local fields, phonons or spin–orbit coupling", "program": "dft", "known_error": "We have no test on magnets, and in our tests on 54 other crystals with direct gaps over 1.2 eV, it missed the refractive index measured below the gap by 3% on average."}, "notes": ["In a magnet one shift for all transitions is crude, and those within an ion's own shell, which colour many such crystals, are missing. r²SCAN misplaces the f levels of La, so the transitions from or to them are unreliable.", "HSE06 can hold up moments and open a false gap in a compound that is really a metal, as many with one d electron or a mixed valence are.", "The onsets share the error of HSE06's gap. In our tests on 44 magnetic insulators of 3d metals, HSE06 missed the measured gap, mostly an edge of absorption, by 0.7 eV on average, and was usually too wide.", "The remaining notes are on the crystal's structure and ground state.", "r²SCAN can choose the wrong magnetic order, or give one to a crystal that really has none."], "caution": "The crystal's structure or ground state is in some doubt; see the notes after the results.", "values": {"refractive_index_at_long_wavelengths": 3.12, "electronic_permittivity": 9.71, "refractive_index_at_589_nm": 3.58, "refractive_index_at_589_nm_by_polarisation": {"along a": 3.6, "along b": 3.6, "along c": 3.54}, "birefringence_at_long_wavelengths": 0.078, "birefringence_at_589_nm": 0.068, "abbe_number": null, "onset_of_direct_absorption_at_1_per_μm_eV": 1.45, "onset_above_band_gap_eV": 0.21, "onset_of_direct_absorption_at_10_per_μm_eV": 1.97, "direct_absorption_at_589_nm_per_μm": 19, "efficiency_of_an_ideal_solar_cell_0.5_μm_thick_by_direct_absorption_percent": 27.2}, "structure": {"cell": {"a": 4.068, "b": 17.405, "c": 11.926}, "sites": [["La", "4a", 0, 0.1169, 0], ["La", "4a", 0, 0.1266, 0.3851], ["Cu", "4a", 0, 0.4303, 0.2499], ["Ti", "4a", 0, 0.1893, 0.6825], ["Se", "4a", 0, 0.0493, 0.6468], ["Se", "4a", 0, 0.2919, 0.0348], ["Se", "4a", 0, 0.3038, 0.333], ["Se", "4a", 0, 0.3475, 0.6894], ["Se", "4a", 0, 0.499, 0.9215]], "relaxed_in": "r²SCAN", "starting_structure": "a calculated one from the Alexandria database"}, "ground_state": {"method": "r²SCAN", "program": "dft", "energy_above_hull_meV_per_atom": 16, "magnetic_order": "antiferromagnetic"}, "notes_on_the_results": {"notes": ["Every transition is moved up by 0.50 eV, which makes the least direct gap 1.37 eV, as in HSE06. The band gap in HSE06 is 1.23 eV, and without phonons nothing is absorbed between the two.", "The transition across r²SCAN's least direct gap is weak: its Kane energy 2|p|²/m is 0.04 eV, as a mean over polarisations (0.00 along a, 0.00 along b and 0.12 along c). The first transition at that point whose mean Kane energy is 1 eV or more lies 1.85 eV higher.", "The polarisations' onsets lie close together: their spread, from where one reaches 1 per μm to where all do, is 0.07 eV.", "Up to 8 eV, the mean ε₂, smoothed by 0.1 eV, has peaks of 7.6 at 2.6 eV and 10 at 6.1 eV.", "Light of 589 nm lies above the direct gap, so the index there is the real part of a complex one, which we haven't tested and which can change fast with the wavelength. The mean index doesn't rise from 656 nm to 486, where it is 3.75 and 3.34, so it has no Abbe number.", "Sunlight (AM1.5G) offers 38.3 mA/cm² above the band gap of 1.23 eV, of which a film 500 nm thick on a mirror, with no reflection at its front, absorbs 31.6 by direct transitions. With only the radiative loss of a perfect absorber with that gap, a film's efficiency would be 27.2%.", "The remaining notes are on the crystal's structure and ground state.", "Without a U, the gap in r²SCAN of a compound with moments on an open d shell can be several times too narrow."]}, "run_times": {"this_property": ["HSE06 single point with band energies, 2 runs (36 atoms, 8 k-points, bands at 8 k-points, spin-polarised): 3.0 to 5.8 min each on 32 vCPUs.", "PBEsol+U single point, 2 runs (36 atoms, 4 k-points, spin-polarised): 36 to 65 s each on 4 vCPUs (Intel Xeon).", "PBEsol+U search for the lowest filling of the orbitals (36 atoms, 4 k-points, spin-polarised, light settings): 12 min on 4 vCPUs (Intel Xeon).", "r²SCAN single point with independent-particle optics (36 atoms, 72 k-points, 537 bands, k·p interpolation between the k-points, spin-polarised): 34 min on 16 vCPUs (Intel Xeon).", "r²SCAN single point with independent-particle optics (36 atoms, 72 k-points, 1 k-point for the optics, 168 empty bands, spin-polarised): 7.1 min on 16 vCPUs (Intel Xeon).", "Together these used 17 vCPU-hours."]}}